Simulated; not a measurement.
{"step": "CHOH* → COH* + H*", "face": "Ir(211)", "about": "Part of a network of reactions for the thermal atomic layer deposition of Ir on itself. The slab was cut from the crystal at rev-vdW-DF2's lattice (a = 3.859 Å), and is 8.5 Å thick, with its lowest 50% of atoms held. It has (111) terraces three atoms wide, between (100) steps. In rev-vdW-DF2's tests of this slab with Cl, CO and an adatom, a finer k-mesh than the energies' moved an energy of adsorption by up to 0.008 eV (0.4%), a wider cell (where the site was the same) by 0.009 eV (0.5%), and more held layers by 0.02 eV (1.2%), where the percentages are of those energies' mean size.", "method": "Plane-wave PAW DFT in our DFT code. rev-vdW-DF2 made the structures and vibrations, from starts that learned potentials proposed, and r²SCAN+rVV10, optB88-vdW and RPBE are single points on those structures. optB88-vdW is close kin to rev-vdW-DF2, so their agreement shows little, and RPBE has no dispersion, so it binds large fragments too weakly. A star marks what is adsorbed. Each fragment is alone in its cell on a clean face, where a film that grows is crowded and rough. Energies are electronic, with no zero-point energy unless they say so. The slab is Ir72, with its lowest 36 atoms held, in a cell of 1.09 nm² by 25 Å, with a dipole correction. Its k-mesh is 2×2 shifted for structures and 3×3 shifted for energies, which are extrapolated from a Gaussian smearing of 0.2 eV. Each energy had a search for lower electronic states. rev-vdW-DF2's also tested for a magnet, and the other methods have spin only where it found one. Wavenumbers are with the slab held still, so by the reduced mass the stretch of a bond to one of its atoms is too low, by up to about half where that atom is much the lighter. Reactants and products are each at their lowest found, and apart, from runs that aren't among those timed here. Atoms count as bonded within 1.22 times the sum of their covalent radii plus 0.1 Å, and hollows of different stacking aren't told apart.", "search": "The learned potential PET-MAD began 18 scans and 40 guesses with the bonds half made, and refined the lowest, which it also tried at 24 other places. Another learned potential climbed from 32 copies of the lowest tops. DFT tried 4 of the lowest paths, and a lower one may exist. Moves between sites and conformers are taken to be faster than the step. One calculator jumped between all these structures, which is the likely cause of any warning on its trajectory's energy.", "known_errors": ["Against 15 barriers of small molecules on Ru, Rh, Ir and NiAl, derived from measurements (three are those of functionals that match molecular beams, one of them RPBE), the mean absolute error was 0.41 eV (46% of the mean size) in rev-vdW-DF2, 0.50 (55%) in r²SCAN+rVV10, 0.35 (39%) in optB88-vdW and 0.16 (18%) in RPBE. On average rev-vdW-DF2 put the 7 from the gas 0.56 eV (77%) too low, the 5 splittings on the surface 0.29 eV (31%) too low and the 3 recombinations 0.28 eV (22%) too high. In rev-vdW-DF2, 29 differences between them of over 0.2 eV (0.87 on average) were 58% off, and 86% had the right sign. So rev-vdW-DF2 missed our pass mark (0.2 eV and 25%, with differences under 50% off and 85% right in sign). RPBE met it. Trends between faces are barely tested. No measured case had a halogen, a precursor or a large ligand, or was on Mo or a silicide.", "A random 162 steps were searched again on PET-MAD alone, about three times as hard and from another seed. In rev-vdW-DF2 its top was over 0.1 eV lower (about 14% of a typical barrier) in 24, and that much higher in 11. Only 10 of the lower ones were converged saddles that lead to the products, and those were at most 0.5 eV lower.", "As a test of the program alone, VASP made r²SCAN+rVV10 single points on the same structures for 1099 steps of smaller fragments without spin. Its barriers differed from our DFT code's by a mean 0.004 eV (0.6% of their mean size), and by at most 0.03."], "outcome": "The top is a saddle that was converged on DFT's forces, with a negative curvature along its mode. DFT relaxations from its two sides gave the structures before and after it. Those could stop at 0.05 eV/Å, so either may be a shelf and no true minimum.", "top_above_the_reactants_eV": {"rev-vdW-DF2": 0.38, "r²SCAN+rVV10": 0.31, "optB88-vdW": 0.44, "RPBE": 0.39, "range": "0.13 eV, 34% of their mean size (0.13 eV without RPBE)"}, "reaction_energy_eV": {"rev-vdW-DF2": -0.55, "r²SCAN+rVV10": -0.68, "optB88-vdW": -0.49, "RPBE": -0.55, "range": "0.19 eV, 33% of their mean size (0.19 eV without RPBE)", "signs": "agree"}, "rates": {"about": "By transition-state theory, at kT/h over the highest in free energy of the top and the two sides, with no tunnelling, diffusion or count of equivalent paths. Where two fragments meet, a constant is per site, and is to be multiplied by both coverages. The adsorbate's atoms vibrate harmonically on a rigid slab, with imaginary modes and those under 50 cm⁻¹ raised to that, which understates the entropy of what is loosely bound.", "°C": [200, 300, 400], "forward": {"rev-vdW-DF2_zero_point_change_to_the_top_eV": -0.09, "rev-vdW-DF2_prefactor_over_the_top_at_300_°C_per_s": "6.2e+12", "log10_rate_constant_per_s": {"rev-vdW-DF2": [9.7, 10.2, 10.6], "r²SCAN+rVV10": [10.4, 10.8, 11.2], "optB88-vdW": [9.1, 9.8, 10.2], "RPBE": [9.5, 10.1, 10.6], "range": [1.3, 1.0, 1.0], "range_without_RPBE": [1.3, 1.0, 1.0]}}, "backward": {"rev-vdW-DF2_zero_point_change_to_the_top_eV": 0.01, "rev-vdW-DF2_prefactor_over_the_top_at_300_°C_per_s": "5.3e+12", "log10_rate_constant_per_s": {"rev-vdW-DF2": [2.6, 4.4, 5.7], "r²SCAN+rVV10": [2.0, 3.9, 5.2], "optB88-vdW": [2.7, 4.5, 5.7], "RPBE": [2.4, 4.3, 5.5], "range": [0.7, 0.6, 0.5], "range_without_RPBE": [0.7, 0.6, 0.5]}}}, "in_rev-vdW-DF2": {"apart": {"CHOH*": "C to 2 Ir", "COH*": "C to 2 Ir", "H*": "H to 2 Ir"}, "along_the_path": {"before": {"eV_against_the_top_on_the_structures_mesh": -0.4, "parting_C1–H2_Å": 1.1, "bonded": "C to 2 Ir"}, "top": {"eV_against_the_top_on_the_structures_mesh": 0.0, "parting_C1–H2_Å": 1.28, "bonded": "C to 2 Ir; H to 1 Ir"}, "after": {"eV_against_the_top_on_the_structures_mesh": -0.99, "parting_C1–H2_Å": 2.78, "bonded": "C to 2 Ir; H to 2 Ir"}}, "at_the_top": {"bonds_to_the_slab_Å": {"C1–Ir(s)": [1.96, 2.05], "H2–Ir(s)": [1.79]}, "own_bonds_Å": {"C1–H2": 1.28, "C1–O3": 1.33, "O3–H4": 0.98}, "bader_charge_e": -0.09, "bader_charges_e": {"C1": 0.36, "H2": 0.03, "O3": -1.06, "H4": 0.59}, "work_function_eV": {"clean": 5.53, "with_it": 5.22}, "d_band_centre_of_the_bonded_atoms_when_clean_eV": -1.9, "largest_move_of_a_slab_atom_Å": 0.12, "wavenumbers_cm-1": "202i 68 185 348 443 498 584 1086 1191 1257 1776 3550", "structure_Å": "C1 0.00 0.00 1.37; H2 -1.21 0.02 1.79; O3 0.66 0.71 2.28; H4 1.61 0.50 2.22; Ir(s) 0.62 -1.33 0.08; Ir(s) -1.53 0.45 0.09"}}, "run_times": ["a search for a fragment's poses with the learned potential PET-MAD (76 atoms): 165 s on 16 vCPUs (AMD EPYC).", "a search for a step's saddles with the learned potential PET-MAD (76 atoms): 896 s on 16 vCPUs (AMD EPYC).", "rev-vdW-DF2 search for a saddle and its ends in our DFT code, with the learned potential PET-MAD choosing the steps, 2 runs (76 atoms): 481 to 693 s each on 16 vCPUs (AMD EPYC).", "rev-vdW-DF2 relaxation of a slab in our DFT code (72 atoms): 37 s on 16 vCPUs (AMD EPYC).", "rev-vdW-DF2 single point on a slab in our DFT code, with a search for lower electronic states, 3 runs (72 to 76 atoms): 23 to 421 s each on 16 vCPUs (AMD EPYC, Intel Xeon).", "r²SCAN+rVV10 single point on a slab in our DFT code, with a search for lower electronic states, 2 runs (72 to 76 atoms): 120 to 252 s each on 16 vCPUs (AMD EPYC, Intel Xeon).", "optB88-vdW single point on a slab in our DFT code, with a search for lower electronic states, 2 runs (72 to 76 atoms): 48 to 112 s each on 16 vCPUs (AMD EPYC, Intel Xeon).", "RPBE single point on a slab in our DFT code, with a search for lower electronic states, 2 runs (72 to 76 atoms): 37 to 48 s each on 16 vCPUs (AMD EPYC).", "searches for saddles and their ends with a learned potential, and not DFT (76 atoms): 20 s on one shared H100.", "rev-vdW-DF2 force constants of an adsorbate by finite differences in our DFT code (76 atoms): 359 s on 16 vCPUs (AMD EPYC)."]}